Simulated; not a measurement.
{"formula": "Co3Te8", "space_group": "R-3", "property": "a calculation that gave no result", "of": {"calculation": "magnetocrystalline anisotropy", "settings": {"functional": "r2SCAN", "self-consistent": false}}, "method": {"name": "magnetocrystalline anisotropy, for the crystal as relaxed in r²SCAN", "program": "dft"}, "notes": ["The remaining notes are on the crystal's structure and ground state.", "r²SCAN can give a metal moments that are too large, or that the real one lacks, and can choose the wrong order."], "caution": "The crystal's structure or ground state is in some doubt; see the notes after the results.", "structure": {"cell": {"a": 9.087, "c": 10.841}, "sites": [["Co", "9d", 0.5, 0, 0.5], ["Te", "6c", 0, 0, 0.1329], ["Te", "18f", 0.0041, 0.2599, 0.6255]], "relaxed_in": "r²SCAN", "starting_structure": "a calculated one, made by putting other elements into a structure from the Materials Project or the Crystallography Open Database and relaxing it with the learned potential PET-OMat"}, "ground_state": {"method": "r²SCAN", "program": "dft", "energy_above_hull_meV_per_atom": 39, "magnetic_order": "ferromagnetic", "kind_of_order_is_decided_in_this_method": false}, "notes_on_the_results": {"notes": ["The anisotropy is not settled, since spin–orbit coupling cants the spins or mixes the levels too strongly for second variation to hold. Second variation gives K = 0.107 MJ/m³, which isn't given as a value. Spin–orbit coupling is added to the collinear state by second variation. In r²SCAN the spin moments within atomic spheres are Co 0.57, Te1 −0.04, Te2 −0.05 μB. The finest k-mesh has 1,280 points, with 145 empty bands and a smearing of 0.1 eV.", "The remaining notes are on the crystal's structure and ground state.", "The magnetic order is undecided, since the lowest states are too close to rank with confidence."]}, "run_times": {"this_calculation": ["r²SCAN single point with force-theorem magnetic anisotropy, 2 runs (11 atoms, 160 k-points, spin-polarised): 61 s and 3.8 min (1,280-point k-mesh for the non-self-consistent bands) on 16 vCPUs.", "pymatgen, Ewald sums of magnetic dipoles: 1 s on 4 vCPUs (AMD EPYC).", "Together these used 76 vCPU-minutes."]}}